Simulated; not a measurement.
{"formula": "SrAgSbTe3", "space_group": "P2_1/m", "property": "effective masses", "method": {"name": "r²SCAN+rVV10 without spin–orbit coupling or phonons, as the bare bands' conductivity masses, averaged over each edge's carriers at 300 K", "program": "The DFT code and BoltzTraP2 26.3.1", "known_error": "In our tests against HSE06 with spin–orbit coupling, r²SCAN's mean masses were 8% off for the electrons of 12 semiconductors and 13% off for the holes of nine, which were mostly too light."}, "notes": ["A carrier's mass is the harmonic mean over directions.", "The distance to the next band is the least at one k-point, among the states within 0.1 eV of the edge.", "Spin–orbit coupling on its heavy atoms can change the masses markedly.", "Coordinates of k are in the reciprocal axes of the conventional cell.", "The remaining notes are on the crystal's structure and ground state.", "r²SCAN+rVV10 puts Cu's and Ag's filled d levels too high, so such a compound's gap is typically 0.6 to 1.1 eV too narrow, and can close.", "With spin–orbit coupling a gap in r²SCAN+rVV10 is usually too narrow, so it needn't be nearer the real one than the gap without."], "caution": "Some of these results are doubtful; see the notes after them.", "values": {"electron_mass_mₑ": 0.26, "electron_masses_by_direction_mₑ": {"along b": 0.12, "at 5° from a": 0.34, "at 5° from the normal to the ab plane": 4.3}, "electron_density_of_states_mass_mₑ": 0.58, "effective_density_of_conduction_states_at_300_K_per_cm3": 1.1e+19, "conduction_bottom_at": "zone-boundary point k = (0.5, 0, 0)", "distance_to_the_next_conduction_band_eV": 0.27, "hole_mass_mₑ": 0.84, "hole_masses_by_direction_mₑ": {"along b": 0.31, "along a": 3.1, "normal to the ab plane": 23}, "hole_density_of_states_mass_mₑ": 2.3, "effective_density_of_valence_states_at_300_K_per_cm3": 8.6e+19, "valence_top_at": "Γ", "distance_to_the_next_valence_band_eV": 0.14}, "structure": {"cell": {"a": 8.946, "b": 4.425, "c": 9.771, "beta": 102.9}, "sites": [["Ag", "2e", 0.0739, 0.25, 0.0805], ["Sr", "2e", 0.1842, 0.25, 0.7567], ["Sb", "2e", 0.6702, 0.25, 0.6494], ["Te", "2e", 0.1037, 0.25, 0.383], ["Te", "2e", 0.5672, 0.25, 0.337], ["Te", "2e", 0.7433, 0.25, 0.9798]], "relaxed_in": "r²SCAN+rVV10", "starting_structure": "a calculated one from the Alexandria database"}, "ground_state": {"method": "r²SCAN+rVV10", "program": "dft", "energy_above_hull_meV_per_atom": 42, "magnetic_order": "none"}, "notes_on_the_results": {"notes": ["With spin–orbit coupling the valence top is at a point near k = (0.04, 0, −0.37), so the holes' masses may differ from these."]}, "run_times": {"this_property": ["r²SCAN+rVV10 single point with band energies, 6 runs (12 atoms, 72 k-points): from 18 s (bands at 48 k-points) to 29 s (bands at 197 k-points) on 16 vCPUs (AMD EPYC), summing to 2.5 min.", "r²SCAN+rVV10 single point with band energies (12 atoms, 72 k-points, bands at 1 k-point): 29 s on 4 vCPUs (AMD EPYC).", "BoltzTraP2, band interpolation and Boltzmann transport (12 atoms, 4 bands, 722 irreducible k-points): 26 s on 4 vCPUs (AMD EPYC).", "Together these used 43 vCPU-minutes."]}}